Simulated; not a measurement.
{"formula": "Gd4Co3Ga16", "space_group": "P4/mmm", "property": "orbital make-up of the electronic states", "method": {"name": "r²SCAN, with Löwdin's projections of the states", "program": "our DFT code", "known_error": "In our tests on 61 crystals, our DFT code and VASP agreed within 0.05 eV on a centre and 1 point on a share nine times in ten, but another choice of orbitals often changes a share by 10 to 60% of itself, and typically moves a centre by 0.1 eV, or by 0.3 for an early metal's d and 0.7 for a metal's p."}, "notes": ["Our DFT code projects the states on free atoms' orbitals, made orthogonal by Löwdin's method, and our own script averages over energy, so counts and shares are approximate.", "A shell's centre is the mean energy of the middle 80% of its filled states, over all its element's atoms, and its marks are the means around their 10% and 90% points. Its count includes its share of the bonds, so a formally empty shell has one too.", "r²SCAN puts Gd's filled 4f states about 3 eV too high, and its empty ones too low.", "Energies are from the Fermi level, and states are counted down to −12 eV, or −17 for Gd 5d, Ga 4s and Ga 4p. A shell may have gaps between its marks, so its centre is a mean and needn't be a level. Weight in a distant band can pull a mark far out, and the centre too.", "Densities of states are of both spins, and are converged to about 5%, except beside narrow peaks and in dips. Those at the Fermi level are averaged over about 0.1 eV, so beside a steep edge they take in its tail.", "The rest of the states lies in shells that aren't named, such as most elements' outer s, or in no orbital, as between the atoms. Most metals' empty p shells aren't projected on, so their neighbours' counts and shares take in part of that weight.", "The d shell of Gd is wide enough to take in part of the neighbours' states, so its weight in the filled states and at the Fermi level can be too high.", "These states are calculated without spin–orbit coupling, which would split Gd 4f.", "The remaining notes are on the crystal's structure and ground state.", "r²SCAN can choose the wrong magnetic order in a metal."], "values": {"filled_shells": {"Gd 5d": {"electrons_per_atom": 2.5, "centre_eV": -2.9, "lower_mark_eV": -7.1, "upper_mark_eV": -0.7}, "Gd 4f": {"electrons_per_atom": 7.0, "centre_eV": -5.11, "lower_mark_eV": -5.2, "upper_mark_eV": -5.0}, "Co 3d": {"electrons_per_atom": 8.0, "centre_eV": -1.7, "lower_mark_eV": -3.1, "upper_mark_eV": -0.8}, "Ga 4s": {"electrons_per_atom": 1.1, "centre_eV": -6.47, "lower_mark_eV": -9.7, "upper_mark_eV": -3.0}, "Ga 4p": {"electrons_per_atom": 2.0, "centre_eV": -3.43, "lower_mark_eV": -8.1, "upper_mark_eV": -0.9}}, "states_at_the_fermi_level_per_eV_per_atom": 0.18, "mean_states_per_eV_per_atom_in_ranges_from_the_fermi_level": {"−1.5 to 0 eV": 0.61, "−0.3 to 0 eV": 0.23, "0 to 0.3 eV": 0.19, "0 to 1.5 eV": 0.4}, "shares_at_the_fermi_level_percent": {"Ga 4p": 43, "Co 3d": 25, "Gd 5d": 18, "Ga 4s": 8, "Gd 4f": 3, "the rest": 3}, "states_at_the_fermi_level_per_eV_per_atom_of_its_element": {"Gd 5d": 0.18, "Gd 4f": 0.027, "Co 3d": 0.34, "Ga 4s": 0.02, "Ga 4p": 0.11}}, "structure": {"cell": {"a": 5.999, "c": 11.057}, "sites": [["Gd", "4i", 0, 0.5, 0.1956], ["Co", "1a", 0, 0, 0], ["Co", "2e", 0, 0.5, 0.5], ["Ga", "2g", 0, 0, 0.2194], ["Ga", "2h", 0.5, 0.5, 0.1929], ["Ga", "4j", 0.281, 0.281, 0], ["Ga", "8r", 0.249, 0.249, 0.3858]], "relaxed_in": "r²SCAN", "starting_structure": "a calculated one from the Materials Project"}, "ground_state": {"method": "r²SCAN", "program": "our DFT code", "energy_above_hull_meV_per_atom": 0, "magnetic_order": "antiferromagnetic"}, "notes_on_the_results": {"notes": ["Within 1.5 eV of the Fermi level the density of states, per eV and atom and averaged over about 0.1 eV, is highest (0.98) at −1.35 eV. It stays above half of that from −2.83 to −0.58 eV, which reaches beyond those 1.5 eV. Within 1.5 eV of the Fermi level it is lowest (0.17) at +0.05 eV."]}, "run_times": {"this_property": ["Our DFT code, r²SCAN single point with density of states (23 atoms, 144 k-points, 726-point k-mesh for the density of states, spin-polarised): 10 min on 16 vCPUs (Intel Xeon)."]}}